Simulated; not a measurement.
{"formula": "ScFe2", "space_group": "P6_3/mmc", "property": "magnetic ground state among collinear orders", "method": {"name": "r²SCAN", "program": "dft", "known_error": "On metals of V to Ni other than oxides and halides in our tests, it told rightly whether a magnet has a net moment or is an antiferromagnet in 82 of 96, made strong magnets' net moments 14% too large on average, and gave moments to 13 of 22 that have no magnetic order. Its competing phases and elements may have used one too. Put on one zero, their energies agreed within 0.13 meV per atom in nine of ten, but about one magnetic run in fifty ended in another state."}, "notes": ["The moments are spins alone, and a site's is that within a sphere whose radius is about 0.4 of its atom's shortest bond.", "A label such as Sc1 counts that element's sites, in the structure's order.", "Moments that are too large can reverse the polarisation's sign, as they do in iron.", "r²SCAN puts the magnetic metals Cr, Fe and Co too low in energy beside many of their compounds, so one that has been made can seem unstable, most of all where that element is among its competing phases.", "In our tests r²SCAN made most magnetic metals' net moments too large, a few by over half. A weak moment can be several times too large, and even a large one may not be real."], "caution": "Some of these results are doubtful; see the notes after them.", "structure": {"cell": {"a": 4.981, "c": 16.254}, "sites": [["Sc", "4e", 0, 0, 0.0935], ["Sc", "4f", "1/3", "2/3", 0.1563], ["Fe", "4f", "1/3", "2/3", 0.6243], ["Fe", "6g", 0.5, 0, 0], ["Fe", "6h", 0.8335, 0.667, 0.25]], "relaxed_in": "r²SCAN", "starting_structure": "a calculated one from the Materials Project"}, "values": {"magnetic_order": "ferrimagnetic", "kind_of_order_is_decided_in_this_method": true, "net_moment_μB_per_formula_unit": 3.37, "magnetisation_T": 0.9, "site_moments_μB": {"Sc1": -0.73, "Sc2": -0.74, "Fe1": 2.45, "Fe2": 2.45, "Fe3": 2.48}, "spin_polarisation_at_fermi_level_percent": -39, "list_of_orders": [{"order": "parallel spins on Fe1, Fe2 and Fe3 with Sc1 and Sc2 opposed", "energy_meV_per_magnetic_atom": 0}, {"order": "spins opposed in none of the Fe1–Fe2 pairs at 2.48 Å, 2/3 of the Fe3–Fe3 pairs at 2.49 Å and 1/3 of the Fe1–Fe3 pairs at 2.50 Å", "energy_meV_per_magnetic_atom": 118}, {"order": "spins opposed in none of the Fe1–Fe2 pairs at 2.48 Å, none of the Fe3–Fe3 pairs at 2.49 Å and all of the Fe1–Fe3 pairs at 2.50 Å", "energy_meV_per_magnetic_atom": 138}, {"order": "spins opposed in all of the Fe1–Fe2 pairs at 2.48 Å, none of the Fe3–Fe3 pairs at 2.49 Å and none of the Fe1–Fe3 pairs at 2.50 Å", "energy_meV_per_magnetic_atom": 156}]}, "ground_state": {"method": "r²SCAN", "program": "dft", "energy_above_hull_meV_per_atom": 8}, "notes_on_the_results": {"notes": ["By their coarse meshes of k-points, the list's energies can be several meV off.", "The polarisation is averaged over about 0.1 eV, and is negative since it favours the minority spin.", "The crystal lies 8 meV per atom above another structure of this formula, a measured one (COD 1523284) in space group Fd-3m.", "This is the lowest state found from 12 collinear starts. The list's distances and energies, per Fe, are from rougher runs with fewer k-points, on the structure relaxed from parallel spins. The list leaves out further states, from +174 up."]}}